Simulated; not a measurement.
{"formula": "Y5Mg4Zr", "space_group": "P4/mmm", "property": "magnetic moments under pressure", "method": {"name": "r²SCAN, from cells of slightly less and more volume with the shape and atoms relaxed, at 0 K", "program": "dft", "known_error": "In our tests of r²SCAN on three strongly magnetic metals, the net moment's fall with pressure was within 12% of the measured one in two of them, but three times too small in YFe₂, and in 29 crystals whose d ln m/d ln V was 1 or more, another meta-GGA found no magnetic order in half, and typically differed by a factor of two in the rest."}, "notes": ["The remaining notes are on the crystal's structure and ground state.", "r²SCAN can give a metal moments that are too large, or that the real one lacks, and can choose the wrong order."], "values": {"log_moment_slope_with_log_volume": 1.49, "hydrostatic_bulk_modulus_GPa": 45.7}, "structure": {"cell": {"a": 3.672, "c": 20.656}, "sites": [["Y", "1a", 0, 0, 0], ["Y", "2g", 0, 0, 0.1941], ["Y", "2g", 0, 0, 0.3964], ["Mg", "2h", 0.5, 0.5, 0.0973], ["Mg", "2h", 0.5, 0.5, 0.2934], ["Zr", "1d", 0.5, 0.5, 0.5]], "relaxed_in": "r²SCAN", "starting_structure": "a calculated one from the Alexandria database"}, "ground_state": {"method": "r²SCAN", "program": "dft", "energy_above_hull_meV_per_atom": 40, "magnetic_order": "ferrimagnetic"}, "notes_on_the_results": {"notes": ["With 2% less and more volume (steps of 0.02 in ln V), and the shape and atoms relaxed, in the same magnetic order, the pressure changes by +0.94 and −0.88 GPa, which is a bulk modulus of 45.7 GPa. Each 1% of volume changes a by 0.33% and c by 0.34%.", "The integral of the spin density's size, which is 0.24 μB per atom, changes by −2.99% when squeezed and by +2.98% when stretched, so d ln m/d ln V is 1.49. The net moment changes by +0.009 and −0.007 μB per formula unit."]}, "run_times": {"this_property": ["r²SCAN relaxation in a fixed cell, 7 runs (20 atoms, 200 k-points, spin-polarised): from 45 s (2 steps) to 2.4 min (3 steps) on 16 vCPUs, summing to 11 min."]}}